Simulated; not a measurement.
{"formula": "Ba2PdAg2", "space_group": "C2/m", "property": "plasma frequency and Fermi velocity", "method": {"name": "r²SCAN", "program": "The DFT code and BoltzTraP2 26.3.1", "known_error": "In our tests on 28 metals, its plasma frequencies missed the measured ones by 13% in the median and were mostly too high, most of all in the magnets Fe and FeSn, at 1.7 and 2.6 times the measured."}, "notes": ["BoltzTraP2 interpolated the bands from 1412 irreducible k-points. The sums over the Fermi surface are at 300 K, without spin–orbit coupling. The plasma frequency is Drude's, unscreened. All electrons are taken to have one mean free path λ, which isn't calculated. Correlations that make electrons heavier are left out."], "values": {"plasma_frequency_eV": 2.93, "rms_fermi_velocity_1e5_m_per_s": 4.53, "resistivity_times_mean_free_path_1e-16_ohm_m2": 27.8, "lowest_plasma_frequency_eV": 2.48, "highest_plasma_frequency_eV": 3.6, "resistivity_times_mean_free_path_along_best_axis_1e-16_ohm_m2": 18.8, "resistivity_times_mean_free_path_along_worst_axis_1e-16_ohm_m2": 38.3}, "structure": {"cell": {"a": 12.084, "b": 4.606, "c": 12.596, "beta": 117.39}, "sites": [["Ba", "4i", 0.0867, 0, 0.3835], ["Ba", "4i", 0.301, 0, 0.8643], ["Pd", "4i", 0.4264, 0, 0.1885], ["Ag", "4i", 0.0407, 0, 0.9141], ["Ag", "4i", 0.3812, 0, 0.3856]], "relaxed_in": "r²SCAN", "starting_structure": "a calculated one from the Alexandria database"}, "ground_state": {"method": "r²SCAN", "program": "dft", "energy_above_hull_meV_per_atom": 32, "magnetic_order": "none"}, "notes_on_the_results": {"notes": ["The plasma frequency is 3.60 eV along c, 2.58 along b and 2.48 normal to the bc plane, with a root mean square of 2.93. On their own k-mesh, these sums have 0.50 states per eV and atom at the Fermi level.", "The resistivity times λ is 18.8 × 10⁻¹⁶ Ω m² at 2° from c, 34.8 along b and 38.3 at 2° from the normal to the bc plane, with a harmonic mean of 27.8."]}, "run_times": {"this_property": ["r²SCAN single point with band energies, 8 runs (10 atoms, 180 k-points): from 14 s (bands at 82 k-points) to 40 s (bands at 706 k-points) on 16 vCPUs (AMD EPYC), summing to 3.8 min.", "BoltzTraP2, band interpolation and Boltzmann transport, 4 runs (10 atoms, 5 bands): from 4 s (82 irreducible k-points) to 13 s (1,412 irreducible k-points) on 4 vCPUs (AMD EPYC), summing to 26 s.", "Together these used 62 vCPU-minutes."]}}